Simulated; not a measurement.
{"formula": "MnZrV2O6", "space_group": "P1", "property": "magnetic ground state among collinear orders", "method": {"name": "r²SCAN+U (U = 1.7 eV on Mn and 1 eV on V)", "program": "dft", "known_error": "On oxides and halides with a U in our tests, it told rightly whether a magnet has a net moment or is an antiferromagnet in 158 of 184, missed measured ordered moments by 0.3 μB on average, and gave an order to 10 of 11 that really have none. Its competing phases and elements may have used any of our builds. Put on one zero, their energies agreed within 0.13 meV per atom in nine of ten, but about one magnetic run in fifty ended in another state."}, "notes": ["The moments are spins alone, and a site's is that within a sphere whose radius is about 0.4 of its atom's shortest bond.", "A label such as V1 counts that element's sites, in the structure's order.", "In our tests on oxides, the gap in r²SCAN with a U missed measured ones by 0.5 eV on average, and was about as often too wide as too narrow."], "caution": "Some of these results are doubtful; see the notes after them.", "values": {"magnetic_order": "ferrimagnetic", "kind_of_order_is_decided_in_this_method": true, "net_moment_μB_per_formula_unit": 1.0, "magnetisation_T": 0.11, "site_moments_μB": {"Mn": 4.15, "V1": -1.54, "V2": -1.48, "O4": 0.04}, "list_of_orders": [{"order": "the ground state's order (spins opposed in all of the Mn–V2 pairs at 3.01 Å, all of the Mn–V1 pairs at 3.10 Å, none of the V1–V2 pairs at 3.77 Å, none at 3.82 Å and none at 3.85 Å)", "energy_meV_per_magnetic_atom": -26}, {"order": "spins opposed in none of the Mn–V2 pairs at 3.01 Å, all of the Mn–V1 pairs at 3.10 Å, none of the V1–V2 pairs at 3.77 Å, 2/3 at 3.82 Å and all at 3.85 Å", "energy_meV_per_magnetic_atom": -16.4}, {"order": "spins opposed in all of the Mn–V2 pairs at 3.01 Å, half of the Mn–V1 pairs at 3.10 Å, none of the V1–V2 pairs at 3.77 Å, none at 3.82 Å and all at 3.85 Å", "energy_meV_per_magnetic_atom": -15.3}, {"order": "parallel spins", "energy_meV_per_magnetic_atom": 0}, {"order": "spins opposed in none of the Mn–V2 pairs at 3.01 Å, all of the Mn–V1 pairs at 3.10 Å, all of the V1–V2 pairs at 3.77 Å, all at 3.82 Å and all at 3.85 Å", "energy_meV_per_magnetic_atom": 1.3}]}, "structure": {"cell": {"a": 5.226, "b": 5.243, "c": 5.515, "alpha": 89.34, "beta": 117.98, "gamma": 119.82}, "sites": [["Mn", "1a", 0, 0, 0], ["Zr", "1a", 0.9984, 0.4945, 0.4847], ["V", "1a", 0.576, 0.2864, 0.8586], ["V", "1a", 0.5754, 0.7887, 0.356], ["O", "1a", 0.069, 0.4101, 0.1448], ["O", "1a", 0.0877, 0.1742, 0.6431], ["O", "1a", 0.4684, 0.8943, 0.6377], ["O", "1a", 0.4918, 0.0703, 0.1499], ["O", "1a", 0.7345, 0.5561, 0.6367], ["O", "1a", 0.7364, 0.6625, 0.1548]], "relaxed_in": "r²SCAN+U (U = 1.7 eV on Mn and 1 eV on V)", "starting_structure": "a calculated one from the Alexandria database"}, "ground_state": {"method": "r²SCAN+U", "program": "dft", "energy_above_hull_meV_per_atom": 82}, "notes_on_the_results": {"notes": ["By their coarse meshes of k-points, the list's energies can be several meV off.", "Spins are opposed in all of the Mn–V2 pairs at 3.00 Å and in all of the Mn–V1 pairs at 3.07 Å. The pairs that O bridges at over 140° are V–O–V at 3.76 to 3.84 Å (141°), all parallel.", "This is the lowest state found from 32 collinear starts. The list's distances and energies, per Mn or V atom, are from rougher runs with fewer k-points, on the structure relaxed from parallel spins. With the two compared states relaxed and with the full k-points, this state lies 27 meV per Mn or V atom below parallel spins. The list leaves out further states, from −14.9 up.", "The electrons with a U may settle in several states, and this is the lowest that a search found in this cell."]}}